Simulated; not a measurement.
{"formula": "Cs4Ca3H10", "space_group": "I4/mmm", "property": "Bader charges", "method": {"name": "r²SCAN, with Bader's analysis of the density", "program": "our DFT code", "known_error": "In our tests on over 100 crystals, our DFT code's and VASP's mean charges of an element differed by 0.01 e in the median, and by about 0.3 e at most, in perchlorates, where our DFT code's match a calculation with all the electrons."}, "notes": ["A Bader charge is not an oxidation state: in a salt it's usually smaller, and in an alloy it also counts how the atoms share the space.", "Our own script averages the atoms' charges, and gives any maximum of the density on a bond between two like atoms of a non-metal or metalloid to those atoms.", "The remaining notes are on the crystal's structure and ground state.", "The gap in r²SCAN is typically 20 to 30% too narrow, by our tests."], "values": {"mean_charges_e": {"Cs": 0.76, "Ca": 1.51, "H": -0.76}, "mean_basin_volumes_Å3": {"Cs": 38.4, "Ca": 14.6, "H": 16.0}}, "structure": {"cell": {"a": 4.598, "c": 33.935}, "sites": [["Cs", "4e", 0, 0, 0.2966], ["Cs", "4e", 0, 0, 0.4321], ["Ca", "2a", 0, 0, 0], ["Ca", "4e", 0, 0, 0.136], ["H", "4c", 0, 0.5, 0], ["H", "4e", 0, 0, 0.0678], ["H", "4e", 0, 0, 0.2034], ["H", "8g", 0, 0.5, 0.1362]], "relaxed_in": "r²SCAN", "starting_structure": "a calculated one from the Alexandria database"}, "ground_state": {"method": "r²SCAN", "program": "our DFT code", "energy_above_hull_meV_per_atom": 4, "magnetic_order": "none"}, "run_times": {"this_property": ["Our DFT code, r²SCAN single point with Bader charges (17 atoms, 128 k-points): 16 s on 4 vCPUs (AMD EPYC)."]}}